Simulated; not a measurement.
{"formula": "TlBiTe2", "space_group": "R-3m", "property": "relaxed structure and ground state", "method": {"name": "r²SCAN+D4", "program": "dft", "in_general": "The crystal is relaxed with density functional theory in a plane-wave PAW code, using r²SCAN+D4, with spin. That is r²SCAN, a meta-GGA functional, with the D4 correction for dispersion forces. DFT starts from a learned potential's guess (PET-MAD or PET-OMat) where that lies near the starting structure, and from the starting structure too where the guess goes far. A few collinear magnetic orders are tried wherever a moment survives, and the relaxation keeps the starting symmetry unless such an order lowers it. All this is at 0 K, for perfectly ordered crystals, without zero-point energy, spin–orbit coupling or a Hubbard U. D4 adds an attraction between pairs of atoms, whose strength goes by their elements, their numbers of neighbours and their estimated charges, and a term for triples. For many elements the pairs' strength can change abruptly with the number of neighbours, which put steps of up to 40 meV per atom in the energies of their measured crystals as we scaled the cells. Such steps turned up with Be, Na, Mg, K, Ca, Cr, Mn, Fe, Co, Ni, Rb, Sr, Tc, Ru, Pd, In, Sn, Cs, Ba, Eu, Re, Os, Tl and Pb, though seldom with some of them. Smaller ones, of up to about 7 meV per atom, also turned up with some of the other elements, most often Mo and W.", "caveats": ["Spin–orbit coupling, which is left out, may narrow or close this gap. In our tests on 266 insulators with bismuth, pooled over methods from PBE and r²SCAN to hybrids and G₀W₀, it took 0.45 eV off the gap in the median, and up to 1.7."]}, "notes": ["The dispersion term of r²SCAN+D4 can change abruptly with an atom's number of neighbours. As we scaled measured crystals' cells, this put steps of up to 13 meV per atom in the energies of some with Tl. We didn't check this crystal or its elements' references for such a step. One could make its cell and energy wrong."], "values": {"volume_Å3_per_atom": 35.97, "density_g_per_cm3": 7.72, "formation_energy_eV_per_atom": -0.355, "band_gap_eV": 0.75, "least_direct_gap_eV": 0.75, "magnetic_order": "none"}, "structure": {"cell": {"a": 4.54, "c": 24.177}, "sites": [["Tl", "3a", 0, 0, 0], ["Bi", "3b", 0, 0, 0.5], ["Te", "6c", 0, 0, 0.2393]], "relaxed_in": "r²SCAN+D4", "starting_structure": "a calculated one from the Materials Project", "before_relaxation": {"space_group": "R-3m", "cell": {"a": 4.553, "c": 23.891}, "sites": [["Tl", "3a", 0, 0, 0], ["Bi", "3b", 0, 0, 0.5], ["Te", "6c", 0, 0, 0.2407]]}}, "measured": ["Measured at an unlisted temperature: a = 4.527 Å and c = 23.118 Å (Hockings and White, Acta Crystallographica 14, 328, 1961; COD 2310403). The relaxed volume is 5.2% larger. Only the cell is compared, since that entry's coordinates are uncertain."], "notes_on_the_results": {"notes": ["Relaxed TlBiTe₂: space group R-3m, 4 atoms in the primitive cell, 35.97 Å³ per atom, 7.72 g/cm³", "Neighbours: Tl has 6 Te at 3.47 Å [TlTe₆ octahedron, angles 82 to 98°]. Bi has 6 Te at 3.16 Å [BiTe₆ octahedron]. Te has 3 Bi at 3.16 Å and 3 Tl at 3.47 Å.", "Formation energy: −0.355 eV per atom, from hcp Tl (space group P6_3/mmc), rhombohedral Bi (space group R-3m) and trigonal Te (space group P3_121).", "Magnetism: no moments survive from a start with parallel spins.", "Band gap (r²SCAN+D4): 0.75 eV, direct, at Γ. Spin–orbit coupling, which is left out, may narrow or close this gap. In our tests on 266 insulators with bismuth, pooled over methods from PBE and r²SCAN to hybrids and G₀W₀, it took 0.45 eV off the gap in the median, and up to 1.7."]}, "run_times": {"this_calculation": ["r²SCAN+D4 single point (4 atoms, 64 k-points, spin-polarised): 12 s on 4 vCPUs (AMD EPYC).", "r²SCAN+D4 relaxation, 2 runs (4 atoms): 14 s (256 k-points, 3 steps) and 28 s (196 k-points, 11 steps) on 4 vCPUs (AMD EPYC).", "r²SCAN+D4 single point with band energies, 4 runs (4 atoms, 196 k-points): from 5 s (bands at 11 k-points) to 13 s (bands at 98 k-points) on 4 vCPUs (AMD EPYC), summing to 29 s.", "Together these used 5.5 vCPU-minutes."]}}